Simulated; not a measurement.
{"formula": "CaSbSe2F", "space_group": "P4/nmm", "property": "surface energy and work function", "of": {"face": "(0 0 1)", "termination": "Se, with Sb at 0.39 Å beneath it as cut"}, "method": {"name": "r²SCAN+rVV10 on a slab", "program": "dft", "known_error": "In our r²SCAN tests, work functions were 0.2 eV too low on average and up to 0.7 (37 faces of 16 crystals), and five elements' mean surface energies within 21% of measurement; compounds' are untested."}, "notes": ["The surface stress is rough: in our test on one face of a metal, it went from 0.8 to 1.9 N/m with the mesh and the thickness.", "Layers, chains or molecules can stay where the learned potential left them, with forces under the limit, so the outer atoms' moves are unsure.", "The cut breaks no bond between nearest neighbours.", "The slab is bare and stoichiometric. A learned potential (PET-OMat) chose its cut and starting positions, from which r²SCAN+rVV10 relaxed it, with its middle held. A reconstruction may have been missed, and no other thickness was tried.", "The values leave out spin–orbit coupling.", "The remaining notes are on the crystal's structure and ground state.", "The ground state's two gaps alone don't show whether spin–orbit coupling has inverted the bands."], "caution": "The crystal's structure or ground state is in some doubt; see the notes after the results.", "structure": {"origin_choice": 2, "cell": {"a": 3.983, "c": 14.131}, "sites": [["Ca", "2c", 0.25, 0.25, 0.0912], ["Sb", "2c", 0.25, 0.25, 0.6388], ["Se", "2c", 0.25, 0.25, 0.3888], ["Se", "2c", 0.25, 0.25, 0.8182], ["F", "2a", 0.75, 0.25, 0]], "relaxed_in": "r²SCAN+rVV10", "starting_structure": "a calculated one from the Alexandria database", "slab": {"atoms": 10, "thickness_A": 14.1, "surface_cell": {"a": 3.98, "b": 3.98, "gamma": 90.0}}}, "values": {"surface_energy_J_per_m2": 0.23, "cleavage_energy_meV_per_A2": 28.9, "work_function_eV": 4.58, "tensile_surface_stress_averaged_over_directions_N_per_m": 0.2, "outer_atoms_move_out_from_slab_middle_A": {"Se": 0.0}}, "ground_state": {"method": "r²SCAN+rVV10", "program": "dft", "energy_above_hull_meV_per_atom": 22, "magnetic_order": "none"}, "notes_on_the_results": {"notes": ["The remaining notes are on the crystal's structure and ground state.", "The ground state's bands, in r²SCAN+rVV10, touch or overlap only slightly, and that functional can close a real gap."]}, "run_times": {"this_property": ["The learned potential PET-OMat, first guess at the structure, which DFT may not use (10 atoms): 7 s on 4 vCPUs (Intel Xeon).", "The learned potential PET-OMat, screening and relaxations of candidate slabs (at most 128 atoms, 14 faces): 5.1 min on 16 vCPUs (AMD EPYC).", "r²SCAN+rVV10 relaxation in a fixed cell (10 atoms, 100 k-points, cell with vacuum, 5 steps): 11 s on 16 vCPUs (AMD EPYC).", "r²SCAN+rVV10 single point (10 atoms, 196 k-points, cell with vacuum): 29 s on 4 vCPUs (Intel Xeon).", "r²SCAN+rVV10 single point (10 atoms, 980 k-points): 12 s on 16 vCPUs (AMD EPYC).", "Together these used 90 vCPU-minutes."]}}